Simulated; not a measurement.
{"formula": "La2O2Se", "space_group": "P-3m1", "property": "point defect", "of": {"defect": "F on O's site"}, "method": {"name": "HSE06 supercell at one k-point, with the atoms held where r²SCAN left them after a search in PBEsol, and corrected for its size", "program": "VASP 6.6.1, with our DFT code for the band gap and the permittivities, and pydefect 0.10.1 for the correction", "known_error": "Twenty donors' levels were 0.13 eV from measured ones on average, but the eight deeper than 0.1 eV were 0.3 off and the worst 1.2."}, "notes": ["Charges from +1 to −1 were calculated, in a supercell of 50 atoms whose images lie 10.1 Å apart. There, at one mean-value k-point, away from Γ, VASP relaxed ten defect structures with PBEsol, and then, with r²SCAN, the best at each charge that the defect held. A relaxation stops, often at its first step in the second functional, once it is predicted to gain under 4 meV more in the first or 8 meV in the second, and that gain is counted. One that runs out of steps may have up to 50 meV left. The size correction (after Kumagai and Oba) uses a static permittivity of 15.7 to 16.2 by axis.", "Only the nearest neighbours are listed, so longer bonds may be left out.", "The remaining notes are on the crystal's structure and ground state.", "The gap in r²SCAN is typically 20 to 30% too narrow, by our tests."], "caution": "Some of these results are doubtful; see the notes after them.", "structure": {"cell": {"a": 4.093, "c": 7.172}, "sites": [["La", "2d", "1/3", "2/3", 0.2885], ["O", "2d", "1/3", "2/3", 0.6236], ["Se", "1a", 0, 0, 0]], "relaxed_in": "r²SCAN", "starting_structure": "a measured one from the Crystallography Open Database"}, "values": {"host_band_gap_eV": 3.38, "stable_charges": null, "transition_levels": [{"charges": "+1/-1", "above_valence_band_eV": null, "below_conduction_band_eV": null}]}, "ground_state": {"method": "r²SCAN", "program": "our DFT code", "energy_above_hull_meV_per_atom": 0, "magnetic_order": "none"}, "notes_on_the_results": {"notes": ["VASP then ran HSE06 on two of the defect's structures and on the perfect cell, with the atoms held. Those are the states that were stable in r²SCAN or might become so, and the hybrid hasn't tested any other charge. The valence-band top is the perfect cell's highest level, moved by r²SCAN's step from its k-point to the true top, and the gap of 3.4 eV is HSE06's by our DFT code.", "As the Fermi level rises through the gap, the defect's charge seems to go from +1 to −1. (+1/−1) isn't settled: at a charge of 0, the search for a trapped electron found only one that has at most a quarter of its orbital on any one atom, and whose depth this method can't give. Such a carrier can still be a small polaron that one atom shares with its neighbours. By r²SCAN or r²SCAN+rVV10, with the self-interaction taken out, most that we examined had over two thirds of their orbital on seven atoms. Whatever that state's energy, the charges +1 and −1 cross 3.23 eV above the valence-band top and 0.15 eV below the conduction-band bottom, so the donor level is at least that deep. The charge of −1 may not be stable at all, since the state at a charge of 0 may lie lower.", "Counting from the valence-band top, the study from r²SCAN's energies, in the same gap, has (+1/−1) unsettled at 3.12 eV. Not all of that study's levels are settled.", "At a charge of +1, it has 4 La at 2.56 Å and 3 O at 2.91 Å, where O had 4 La at 2.40 to 2.45 Å and 3 O at 2.95 Å. At a charge of −1, it has 4 La at 2.45 to 2.57 Å and 1 O at 2.81 Å, where O had 4 La at 2.40 to 2.45 Å and 1 O at 2.95 Å.", "Much of the conduction-band bottom lies on La, whose 4f levels r²SCAN misplaces, so the defect's levels are less sure than usual.", "HSE06 often makes so wide a gap too narrow, by a few tenths of an eV or, in the widest, by over 2 eV, so levels may lie further from one edge or both than is given, and one just inside the true gap may be missed."]}, "run_times": {"this_property": ["Our DFT code, r²SCAN single point (5 atoms, 144 k-points): 4 s on 4 vCPUs (Intel Xeon 6975P-C).", "Our DFT code, HSE06 single point (5 atoms, 144 k-points): 18 s on 16 vCPUs (AMD EPYC).", "Our DFT code, r²SCAN single point with band energies (5 atoms, 196 k-points, bands at 4 k-points): 6 s on 4 vCPUs (Intel Xeon Platinum 8375C).", "Our DFT code, r²SCAN DFPT Γ-point phonons, permittivity and Born charges with their ground state (5 atoms, 196 k-points, further k-points of its own for the field's response): 12 s on 16 vCPUs (AMD EPYC).", "pydefect, finite-size charge corrections, 18 runs: 2 to 3 s each on 4 vCPUs, summing to 40 s.", "Its runs, timed or not, include those on the perfect crystal, and the semilocal search for the defect's structures."]}}